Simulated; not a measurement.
{"formula": "NaPO3", "space_group": "P-1", "property": "point defect", "of": {"defect": "O vacancy", "site": ["O", "2i", 0.1271, 0.7334, 0.5099]}, "method": {"name": "r²SCAN supercell at one k-point, searched from several starting structures in PBEsol, corrected for its size, and set against HSE06's band edges", "program": "VASP 6.6.1, with our DFT code for the band edges and the permittivity, and pydefect 0.10.1 for the correction", "known_error": "Seven anion vacancies' levels were 0.6 eV from measured ones on average; formation energies were 0.5 eV off for Schottky and Frenkel pairs, nearly all in halides, and a like calculation of neutral oxygen vacancies was 0.8 eV off."}, "notes": ["The remaining notes are on the crystal's structure and ground state.", "The gap in r²SCAN is typically 20 to 30% too narrow, by our tests."], "caution": "Some of these results are doubtful; see the notes after them.", "values": {"host_band_gap_eV": 7.2, "stable_charges": [2, 0], "further_charges_may_be_stable": true, "transition_levels": [{"charges": "+2/0", "above_valence_band_eV": 2.62, "below_conduction_band_eV": 4.58}], "formation_energy_with_fermi_level_at_valence_band_top_eV": {"+2": -4.15, "+1": -0.88, "0": 1.09}, "formation_energy_with_fermi_level_in_mid_gap_eV": 1.09, "growth_for_these_energies": {"favours_the_defect": "most", "chemical_potentials_from_elements_at_0_K_eV": {"O": -3.32}, "in_equilibrium_with": ["elemental P", "solid Na₅P₃O₁₀ from the Materials Project"]}, "opposite_growth": {"chemical_potentials_from_elements_at_0_K_eV": {"O": -1.1}, "in_equilibrium_with": ["O₂ gas at 1000 K and 1 bar"], "adds_to_formation_energy_eV": 2.22}}, "structure": {"cell": {"a": 7.017, "b": 7.066, "c": 7.832, "alpha": 93.61, "beta": 103.12, "gamma": 90.01}, "sites": [["Na", "2i", 0.0551, 0.2516, 0.2799], ["Na", "2i", 0.256, 0.4769, 0.0148], ["Na", "2i", 0.4215, 0.7434, 0.7017], ["P", "2i", 0.0405, 0.7369, 0.3187], ["P", "2i", 0.2806, 0.9461, 0.1162], ["P", "2i", 0.3792, 0.2644, 0.6784], ["O", "2i", 0.0431, 0.5623, 0.2016], ["O", "2i", 0.1271, 0.7334, 0.5099], ["O", "2i", 0.132, 0.9133, 0.2424], ["O", "2i", 0.1772, 0.1839, 0.7105], ["O", "2i", 0.2424, 0.8062, 0.962], ["O", "2i", 0.2755, 0.1541, 0.0956], ["O", "2i", 0.3658, 0.2694, 0.4873], ["O", "2i", 0.4415, 0.4381, 0.7968], ["O", "2i", 0.4893, 0.9124, 0.247]], "relaxed_in": "r²SCAN", "starting_structure": "a calculated one from the Materials Project"}, "ground_state": {"method": "r²SCAN", "program": "our DFT code", "energy_above_hull_meV_per_atom": 0, "magnetic_order": "none"}, "notes_on_the_results": {"notes": ["Charges from +2 to 0 were calculated, in a supercell of 90 atoms whose images lie 10.0 Å apart. There, at one mean-value k-point, away from Γ, VASP relaxed eight defect structures with PBEsol, and then, with r²SCAN, the best at each charge that the defect held. A relaxation stops, often at its first step in the second functional, once it is predicted to gain under 4 meV more in the first or 8 meV in the second, and that gain is counted. One that runs out of steps may have up to 50 meV left. The size correction (after Kumagai and Oba) uses a static permittivity of 4.6 to 5.8 by axis. Of three sites it is on the one that is lowest at a charge of +2, by 0.12 and 1.86 eV in PBEsol. Its other charges were started only there, and on another site its levels may differ. Of the nine sites that O has, only three were calculated.", "Aligned by the mean electrostatic potential, HSE06's valence-band top lies 0.85 eV below r²SCAN's, and its conduction-band bottom 0.33 eV above r²SCAN's, whose gap is 6.02 eV with the supercell's settings. Unless it is said below, a deep level stays put while those edges move, so its depth changes by that edge's shift.", "The level (+2/0) takes more than one electron at once (negative U), and there the charge +1 lies 0.65 eV higher.", "At a charge of +2, one P atom nearby moves 1.4 Å away from the site, and then has 4 O at 1.46 to 1.65 Å. At a charge of 0, its nearest P (at first 1.48 Å away) moves about 0.15 Å inwards.", "No run was made at a negative charge, since the search stops where PBEsol shows no level of the defect's own for more electrons, so such a state isn't ruled out.", "O₂ is taken as no richer than at 1000 K and 1 bar, and all else is at 0 K. With the Fermi level less than 2.07 eV above the valence-band top its energy is below zero, so it would form until it had pushed the Fermi level back.", "Only the nearest neighbours are listed, so longer bonds may be left out. HSE06 often makes so wide a gap too narrow, by a few tenths of an eV or, in the widest, by over 2 eV, so levels may lie further from one edge or both than is given, and one just inside the true gap may be missed. The edges' error also passes into the formation energies of charged states, and of those with a shallow or localised carrier."]}, "run_times": {"this_property": ["Our DFT code, r²SCAN single point (30 atoms, 24 k-points): 26 s on 4 vCPUs (Intel Xeon Platinum 8259CL).", "Our DFT code, HSE06 single point with band energies (30 atoms, 18 k-points, bands at 1 k-point): 1.8 min on 16 vCPUs (AMD EPYC).", "Our DFT code, r²SCAN single point with band energies (30 atoms, 48 k-points, bands at 4 k-points): 10 s on 16 vCPUs (AMD EPYC).", "Our DFT code, r²SCAN DFPT Γ-point phonons, permittivity and Born charges with their ground state (30 atoms, 24 k-points, further k-points of its own for the field's response): 53 s on 16 vCPUs (AMD EPYC).", "pydefect, finite-size charge corrections, 8 runs: 2 to 3 s each on 4 vCPUs (AMD EPYC), summing to 21 s.", "Its runs, timed or not, include those on the perfect crystal, and any on an element, but not those behind its hull of competing phases."]}}